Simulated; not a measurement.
{"formula": "La2Ag2O2SeS", "space_group": "P4mm", "property": "Bader charges", "method": {"name": "r²SCAN, with Bader's analysis of the density", "program": "our DFT code", "known_error": "In our tests on over 100 crystals, our DFT code's and VASP's mean charges of an element differed by 0.01 e in the median, and by about 0.3 e at most, in perchlorates, where our DFT code's match a calculation with all the electrons."}, "notes": ["A Bader charge is not an oxidation state: in a salt it's usually smaller, and in an alloy it also counts how the atoms share the space.", "Our own script averages the atoms' charges, and gives any maximum of the density on a bond between two like atoms of a non-metal or metalloid to those atoms.", "The remaining notes are on the crystal's structure and ground state.", "r²SCAN puts Cu's and Ag's filled d levels too high, so such a compound's gap is typically 0.6 to 1.1 eV too narrow, and can close."], "structure": {"cell": {"a": 4.099, "c": 9.262}, "sites": [["Ag", "2c", 0.5, 0, 0], ["La", "1a", 0, 0, 0.3545], ["La", "1b", 0.5, 0.5, 0.6179], ["O", "2c", 0.5, 0, 0.4868], ["Se", "1a", 0, 0, 0.7983], ["S", "1b", 0.5, 0.5, 0.1865]], "relaxed_in": "r²SCAN", "starting_structure": "a calculated one from the Open Quantum Materials Database"}, "values": {"mean_charges_e": {"Ag": 0.28, "La": 2.06, "O": -1.34, "Se": -0.96, "S": -1.04}, "mean_basin_volumes_Å3": {"Ag": 18.8, "La": 19.6, "O": 13.2, "Se": 27.9, "S": 24.5}}, "ground_state": {"method": "r²SCAN", "program": "our DFT code", "energy_above_hull_meV_per_atom": 1, "magnetic_order": "none"}, "run_times": {"this_property": ["Our DFT code, r²SCAN single point with Bader charges (8 atoms, 256 k-points): 18 s on 4 vCPUs (AMD EPYC)."]}}